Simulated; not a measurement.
{"formula": "YRuIn5", "space_group": "P4/mmm", "property": "electric field gradients and quadrupole couplings", "method": {"name": "r²SCAN", "program": "dft", "known_error": "In our tests on 74 crystals, 83 quadrupole couplings of various elements lay typically 10% from the measured ones, and within 25% four times in five, though small ones can be far off."}, "notes": ["The gradients are for atoms at rest. Vzz is the tensor's principal value of largest size. A coupling is the size of eQVzz/h, for the isotope's tabulated quadrupole moment Q (Stone, IAEA, INDC(NDS)-0833, 2021). A site's number counts its element's sites in the structure's order.", "Spin–orbit coupling is left out, which can move the gradients at and beside In. In our tests it moved some heavy elements' by next to nothing, and Bi's in Bi₂Se₃ by over half."], "caution": "Some of these results are doubtful; see the notes after them.", "structure": {"cell": {"a": 4.621, "c": 7.502}, "sites": [["Y", "1a", 0, 0, 0], ["Ru", "1b", 0, 0, 0.5], ["In", "1c", 0.5, 0.5, 0], ["In", "4i", 0, 0.5, 0.3035]], "relaxed_in": "r²SCAN", "starting_structure": "a calculated one from the Alexandria database"}, "values": {"sites": {"Y": {"Vzz_1e21_V_per_m2": -1.19, "asymmetry": 0.0}, "Ru": {"Vzz_1e21_V_per_m2": 1.15, "asymmetry": 0.0, "isotope": "101Ru", "quadrupole_coupling_size_MHz": 12.8, "highest_NQR_line_MHz": 3.83}, "In1": {"Vzz_1e21_V_per_m2": 8.59, "asymmetry": 0.0, "Vzz_axis": "along c", "isotope": "115In", "quadrupole_coupling_size_MHz": 160, "highest_NQR_line_MHz": 26.7}, "In2": {"Vzz_1e21_V_per_m2": 20.6, "asymmetry": 0.61, "Vzz_axis": "at right angles to c", "isotope": "115In", "quadrupole_coupling_size_MHz": 385, "highest_NQR_line_MHz": 62.2}}}, "ground_state": {"method": "r²SCAN", "program": "dft", "energy_above_hull_meV_per_atom": 1, "magnetic_order": "none"}, "notes_on_the_results": {"notes": ["By Löwdin's projections, In1's p orbital along the axis of Vzz holds 0.63 electrons, and the two across it 0.75 each on average; In2's p orbital along the axis of Vzz holds 0.50 electrons, and the two across it 0.73 each on average. These counts move charge from anions to cations, so they compare only between sites with like neighbours, and to about 0.03 electron. In our tests such counts followed large changes of a gradient, but not always those of about 10%.", "At Y and Ru, a coarser mesh of k-points may change the gradient by up to a quarter, or by 0.04 × 10²¹ V/m² where it is small."]}, "run_times": {"this_property": ["r²SCAN single point with electric field gradients (7 atoms, 2,592 k-points): 10 s on 16 vCPUs (AMD EPYC).", "r²SCAN single point with electric field gradients (7 atoms, 1,210 k-points): 21 s on 4 vCPUs (AMD EPYC).", "r²SCAN single point (7 atoms, 576 k-points): 18 s on 4 vCPUs (AMD EPYC).", "Together these used 5.3 vCPU-minutes."]}}